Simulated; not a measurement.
{"formula": "BaMgB2O5", "space_group": "C2", "property": "relaxed structure and formation energy", "method": {"name": "r²SCAN", "program": "dft", "known_error": "On oxides and halides in our tests, it missed measured formation enthalpies by 0.07 eV per atom and volumes by 1% on average. Its competing phases and elements may have used any of our builds. Put on one zero, their energies agreed within 0.13 meV per atom in nine of ten, but about one magnetic run in fifty ended in another state."}, "notes": ["A learned potential took the relaxation's first steps, and DFT finished it. No distortion of lower symmetry was looked for, except any that an order of spins or orbitals brings, so the crystal may be unstable against one.", "The hull is built from a list of measured and predicted phases of these elements, in the same method. Most of those were relaxed by a learned potential and then loosely by DFT, which in a few left the potential's cell as it was.", "A label such as O1 counts that element's sites, in the structure's order.", "The formation energy is relative to bcc Ba, hcp Mg, α-rhombohedral B and O₂ molecules.", "The gap in r²SCAN is typically 20 to 30% too narrow, by our tests."], "caution": "Some of these results are doubtful; see the notes after them.", "values": {"formation_energy_eV_per_atom": -2.907, "energy_above_hull_meV_per_atom": 25, "cohesive_energy_eV_per_atom": 6.28, "band_gap_eV": 5.03, "gap_is_direct": false, "least_direct_gap_eV": 5.37, "density_g_per_cm3": 3.7, "volume_Å3_per_atom": 13.12, "magnetic_order": "none", "dimensions_of_bonding": 3, "is_polar": true, "nearest_neighbours_Å": {"B–O": 1.36, "Mg–O": 1.95, "Ba–O": 2.71}, "neighbours": {"Ba": "10 O at 2.71 to 3.05 Å", "Mg": "4 O at 1.95 Å [MgO₄, with angles of 93, 96, 108 and 135°]", "B": "3 O (2 at 1.36 and 1 at 1.43 Å)", "O1": "2 B at 1.43 Å (127° apart) and 2 Ba at 2.98 Å", "O2": "1 B at 1.36 Å, 1 Mg at 1.95 Å and 2 Ba at 2.86 and 3.05 Å", "O3": "1 B at 1.36 Å, 1 Mg at 1.95 Å and 2 Ba at 2.71 and 2.85 Å"}, "shortest_distances_of_other_pairs_Å": {"Ba–B": 3.27, "Ba–Mg": 3.66}, "lowest_mixture_of_other_formulas": [{"formula": "BaB2O4", "space_group": "P2_1/c", "share_of_atoms": 0.389, "formation_energy_eV_per_atom": -2.903, "structure_is_from": "our own calculations"}, {"formula": "Ba2Mg(BO3)2", "space_group": "R-3m", "share_of_atoms": 0.306, "formation_energy_eV_per_atom": -3.015, "structure_is_from": "the Materials Project"}, {"formula": "Mg3(BO3)2", "space_group": "Pnnm", "share_of_atoms": 0.306, "formation_energy_eV_per_atom": -2.884, "structure_is_from": "the Materials Project"}], "energy_above_that_mixture_meV_per_atom": 24}, "structure": {"cell": {"a": 6.405, "b": 9.217, "c": 4.037, "beta": 97.75}, "sites": [["Ba", "2a", 0, 0, 0], ["Mg", "2b", 0, 0.4032, 0.5], ["B", "4c", 0.1725, 0.6931, 0.3741], ["O", "2b", 0, 0.7618, 0.5], ["O", "4c", 0.1979, 0.2793, 0.7798], ["O", "4c", 0.2067, 0.5485, 0.4127]], "relaxed_in": "r²SCAN", "before_relaxation": {"source": "a calculated one, made by putting other elements into a structure from the Materials Project or the Crystallography Open Database and relaxing it with the learned potential PET-OMat", "space_group": "C2", "cell": {"a": 6.513, "b": 9.327, "c": 4.108, "beta": 96.86}, "sites": [["Ba", "2a", 0, 0, 0], ["Mg", "2b", 0, 0.4073, 0.5], ["B", "4c", 0.1741, 0.696, 0.378], ["O", "2b", 0, 0.7634, 0.5], ["O", "4c", 0.1965, 0.283, 0.7719], ["O", "4c", 0.2079, 0.5519, 0.4139]]}}, "notes_on_the_results": {"notes": ["Through its 10 O, Ba shares faces with 2 Ba, edges with 2 Mg and 4 B, and corners with 4 Ba, 4 Mg and 4 B. Through its 4 O, Mg shares edges with 2 Ba, and corners with 4 Ba and 4 B. Through its 3 O, B shares edges with 2 Ba, and corners with 2 Ba, 2 Mg and 1 B (B–O–B 127°).", "The crystal lies 25 meV per atom above another structure of this formula, one built by analogy with a form of SrMgB₂O₅, in space group P2_1/c. That structure has a formation energy of −2.932 eV per atom and 12.3 Å³ per atom, and is listed with 36 atoms in its primitive cell. On its own mesh of k-points, that structure's gap is 5.3 eV in r²SCAN.", "The BaB₂O₄ in the mixture lies 8 meV per atom below a measured form, which is in space group R3c (COD 2015570).", "No moments survive from a start with parallel spins.", "The band gap is indirect, from a point near k = (0.16, 1, 0.16) to Γ. The least direct gap lies at Γ. Here k is in the reciprocal axes of the conventional cell."]}, "run_times": {"relaxation_and_ground_state": ["r²SCAN single point, 2 runs (9 atoms): 8 s (80 k-points, spin-polarised) and 10 s (324 k-points) on 4 vCPUs (AMD EPYC 9R45).", "r²SCAN relaxation (9 atoms, 80 k-points, 5 steps): 5 s on 16 vCPUs (AMD EPYC).", "r²SCAN single point with band energies, 2 runs (9 atoms, 80 k-points): 6 s (bands at 15 k-points) and 16 s (bands at 173 k-points) on 4 vCPUs.", "Together these used 4.0 vCPU-minutes."]}}